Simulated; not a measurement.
{"material": "amorphous Hf₆₇Ta₂₆Y₇ oxide", "family": "amorphous high-κ oxides", "design": {"base": "Hf", "second": "Ta", "second_percent": 26, "third": "Y", "third_percent": 7, "fourth": null, "fourth_percent": 0, "nitrogen": 0}, "nominal_atomic_percent": {"Hf": 21.65, "O": 67.69, "Ta": 8.4, "Y": 2.26}, "method": "One cell of this glass, which learned potentials quenched from the melt and DFT then relaxed. One cell's values scatter about the glass's. Springs kept the hot anions from pairing. So fast a quench leaves more disorder than a real glass has, and the composition may really crystallise or unmix. VASP then calculated the cells in r²SCAN+rVV10 at one k-point, without spin. A cell counts as relaxed if no force is over 0.15 eV/Å. A learned potential proposes how the ions follow a strain or a field, and directions in which it slides are pinned. That can leave one cell's modulus a fifth too high. The moduli are Voigt's averages, an upper bound. Neighbours are counted within 1.32 times the cation's usual distance to its three nearest anions, and their means are over the cations. The mean bond length averages each kind of bond's median. The formation energy is from the elements' crystals and molecules, whose runs had their own cutoff and k-meshes, with no correction. The electrons' responses are plain r²SCAN's. The spectrum is of independent electrons on a finer mesh, with the empty bands raised by HSE06's shift. Tauc's line is fitted where α is 30,000 to 200,000 per cm, and no gap is given where it ends well below the cells' lowest transitions. The index is at 633 nm, from ε∞ in a finite field, with that spectrum's dispersion.", "check_against_measurements": {"summary": "Against measurements on dense films and bulk glasses of oxides and oxynitrides, this method's mean error, and its root-mean-square error in a change, were: density 1% low and 5% (45 cases); Young's modulus 18% low and 21% (29 cases); index 1% high and 3% (34 cases); dielectric constant κ 3% low and 37% (76 cases); Tauc gap 13% low and 23% (31 cases, and 1 with no value). Over amorphous materials of all sorts, they were 1% high and 2% for 50 bond lengths, and 1% high and 13% for 53 coordination numbers. No formation energy or thermal conductivity was compared.", "properties": {"density": {"bar": "met", "least_change_taken_as_resolved": "12%"}, "Young's modulus": {"bar": "missed, with an error in a change of 21% (23% among films), against a bar of 11% and 64% for predicting no change", "least_change_taken_as_resolved": "26%"}, "refractive index": {"bar": "missed, with an error in a change of 4.1% among films, against a bar of 3.5% and 19% for predicting no change", "least_change_taken_as_resolved": "7%"}, "dielectric constant κ": {"bar": "missed, with an error in a change of 37% (45% among films), against a bar of 15% and 90% for predicting no change", "least_change_taken_as_resolved": "57%"}, "Tauc gap": {"bar": "missed, with an error in a change of 23%, against a bar of 9% and 39% for predicting no change", "least_change_taken_as_resolved": "26%"}, "mean bond length": {"bar": "missed, with an error in a change of 2.7% among films, against a bar of 2% and 22% for predicting no change", "least_change_taken_as_resolved": "4%"}, "mean coordination number": {"bar": "missed, with an error in a change of 13% (15% among films), against a bar of 10% and 69% for predicting no change", "least_change_taken_as_resolved": "17%"}}}, "atoms_in_the_cell": {"Hf": 22, "O": 67, "Ta": 8, "Y": 2}, "density_g_per_cm3": 8.713, "youngs_modulus_gpa": 125.64, "mean_coordination": 6.188, "mean_bond_length_angstrom": 2.094, "formation_energy_ev_per_atom": -3.548, "static_dielectric_constant": 17.333, "refractive_index": 2.085, "tauc_gap_ev": 5.244, "bulk_modulus_gpa": 112.302, "shear_modulus_gpa": 47.825, "electronic_dielectric_constant": 4.209, "hse06_gap_between_levels_at_gamma_ev": 4.859, "failures": [], "structure_from_the_learned_potential": {"cubic_cell_side_angstrom": 10.815, "positions_angstrom": {"Hf": [[0.83, 5.215, 2.289], [3.523, 3.208, 9.474], [3.968, 9.01, 4.71], [3.759, 0.319, 7.616], [6.628, 7.054, 4.743], [0.308, 2.276, 0.927], [5.583, 8.028, 7.942], [3.551, 1.402, 2.955], [2.466, 0.247, 10.592], [8.405, 4.887, 1.76], [1.647, 8.416, 2.842], [4.509, 4.951, 2.679], [6.318, 10.223, 2.54], [9.027, 1.859, 3.51], [0.228, 0.751, 8.484], [0.398, 7.135, 5.676], [5.099, 4.917, 6.613], [8.603, 6.888, 8.847], [6.729, 1.559, 5.918], [2.558, 6.733, 8.634], [5.997, 5.191, 10.391], [9.252, 10.361, 0.472]], "O": [[5.145, 5.727, 4.365], [2.021, 10.548, 8.721], [8.583, 2.893, 5.297], [10.617, 10.188, 7.04], [4.129, 6.706, 7.413], [9.843, 7.562, 7.229], [7.999, 5.537, 10.712], [0.623, 3.825, 6.766], [10.404, 6.185, 9.667], [3.483, 2.504, 7.479], [5.956, 3.378, 5.838], [1.363, 8.093, 9.624], [9.773, 2.432, 8.066], [8.314, 8.201, 5.032], [0.376, 6.875, 3.561], [7.547, 0.974, 0.279], [3.21, 4.577, 5.868], [9.595, 2.895, 10.545], [2.592, 4.711, 2.948], [5.176, 0.913, 1.505], [5.074, 0.644, 6.15], [2.214, 7.934, 4.835], [7.666, 8.601, 7.851], [5.028, 4.438, 8.676], [10.616, 1.12, 4.545], [7.281, 0.856, 3.805], [5.399, 8.394, 5.916], [1.871, 10.326, 3.6], [4.877, 2.941, 2.883], [7.85, 6.199, 3.2], [0.347, 0.328, 10.65], [9.279, 8.43, 10.276], [3.62, 7.985, 2.779], [7.11, 1.904, 7.914], [8.886, 4.94, 7.947], [2.226, 1.548, 1.435], [1.648, 6.914, 1.246], [3.969, 1.208, 9.664], [6.557, 6.8, 9.266], [4.54, 3.523, 0.355], [0.953, 4.173, 0.606], [10.617, 9.1, 4.907], [9.926, 6.273, 1.47], [10.742, 8.935, 1.565], [2.341, 4.865, 9.228], [7.809, 2.873, 2.177], [9.872, 0.964, 1.903], [6.856, 3.204, 10.273], [6.662, 6.209, 6.579], [2.748, 9.463, 0.929], [6.345, 4.586, 1.601], [2.496, 2.116, 4.513], [4.68, 6.218, 0.996], [4.518, 10.637, 3.637], [9.102, 0.235, 9.271], [1.436, 6.442, 7.099], [5.645, 9.121, 0.879], [4.038, 7.723, 9.773], [1.308, 1.298, 6.744], [9.962, 5.465, 5.382], [1.477, 2.282, 9.645], [8.119, 0.038, 6.204], [8.163, 9.581, 1.988], [6.008, 8.558, 3.536], [10.202, 3.639, 2.607], [2.796, 10.131, 6.058], [4.893, 9.78, 8.375]], "Ta": [[6.183, 2.512, 1.173], [8.177, 1.956, 9.402], [4.164, 8.105, 0.807], [0.949, 10.7, 5.316], [0.146, 7.543, 0.071], [2.265, 3.035, 6.121], [8.913, 9.241, 6.53], [9.545, 4.036, 6.451]], "Y": [[0.178, 4.152, 9.244], [9.223, 7.946, 3.002]]}}, "structure_relaxed_by_dft": {"cubic_cell_side_angstrom": 10.808, "positions_angstrom": {"Hf": [[0.831, 5.215, 2.283], [3.517, 3.213, 9.474], [3.974, 9.017, 4.708], [3.785, 0.334, 7.625], [6.623, 7.044, 4.744], [0.311, 2.28, 0.901], [5.584, 8.028, 7.946], [3.532, 1.372, 2.94], [2.455, 0.233, 10.575], [8.397, 4.887, 1.764], [1.645, 8.423, 2.848], [4.511, 4.925, 2.678], [6.313, 10.213, 2.535], [9.046, 1.871, 3.496], [0.222, 0.752, 8.471], [0.398, 7.125, 5.676], [5.085, 4.924, 6.606], [8.586, 6.885, 8.844], [6.734, 1.562, 5.877], [2.556, 6.739, 8.636], [5.989, 5.184, 10.389], [9.242, 10.357, 0.471]], "O": [[5.142, 5.714, 4.367], [2.025, 10.557, 8.693], [8.577, 2.881, 5.278], [10.626, 10.165, 7.033], [4.126, 6.702, 7.421], [9.835, 7.555, 7.226], [7.993, 5.523, 10.706], [0.619, 3.83, 6.768], [10.391, 6.185, 9.657], [3.464, 2.505, 7.485], [5.955, 3.38, 5.836], [1.36, 8.105, 9.625], [9.76, 2.431, 8.039], [8.307, 8.19, 5.031], [0.389, 6.865, 3.559], [7.535, 0.961, 0.279], [3.202, 4.579, 5.859], [9.582, 2.895, 10.515], [2.588, 4.69, 2.943], [5.155, 0.899, 1.494], [5.083, 0.64, 6.144], [2.195, 7.963, 4.853], [7.659, 8.598, 7.854], [5.021, 4.43, 8.676], [10.621, 1.103, 4.522], [7.285, 0.863, 3.779], [5.391, 8.379, 5.923], [1.918, 10.329, 3.595], [4.879, 2.918, 2.881], [7.842, 6.198, 3.2], [0.347, 0.322, 10.627], [9.267, 8.429, 10.272], [3.616, 7.972, 2.798], [7.11, 1.891, 7.886], [8.868, 4.939, 7.952], [2.217, 1.545, 1.413], [1.66, 6.917, 1.247], [3.963, 1.214, 9.668], [6.546, 6.79, 9.266], [4.532, 3.533, 0.371], [0.948, 4.18, 0.591], [10.61, 9.094, 4.89], [9.924, 6.273, 1.465], [10.744, 8.939, 1.569], [2.344, 4.872, 9.23], [7.816, 2.873, 2.166], [9.863, 0.97, 1.879], [6.837, 3.187, 10.267], [6.657, 6.212, 6.587], [2.745, 9.46, 0.947], [6.345, 4.58, 1.607], [2.517, 2.115, 4.505], [4.677, 6.202, 1.01], [4.54, 10.645, 3.65], [9.091, 0.234, 9.258], [1.421, 6.426, 7.112], [5.636, 9.102, 0.888], [4.031, 7.724, 9.775], [1.281, 1.31, 6.729], [9.955, 5.452, 5.386], [1.464, 2.282, 9.636], [8.129, 0.043, 6.18], [8.157, 9.567, 1.985], [5.997, 8.56, 3.551], [10.207, 3.636, 2.614], [2.801, 10.148, 6.065], [4.907, 9.785, 8.396]], "Ta": [[6.174, 2.499, 1.184], [8.163, 1.955, 9.389], [4.15, 8.085, 0.825], [0.965, 10.683, 5.324], [0.139, 7.54, 0.077], [2.256, 3.035, 6.114], [8.91, 9.232, 6.524], [9.524, 4.017, 6.461]], "Y": [[0.185, 4.168, 9.221], [9.219, 7.942, 3.002]]}}, "run_times": ["melt and quench on the learned potential PET-MAD-S 1.6 (with VASP's single points, to correct its pressure), 6 runs (96 to 102 atoms): 4,795 to 7,497 s each on 4 vCPUs (AMD EPYC).", "r²SCAN+rVV10 relaxation in VASP, 6 runs (96 to 102 atoms): 425 to 815 s each on 16 vCPUs (AMD EPYC, Intel Xeon).", "r²SCAN response to a field in VASP, 4 runs (96 to 102 atoms): 1,389 to 3,570 s each on 16 vCPUs (AMD EPYC).", "r²SCAN+rVV10 force constants in VASP, 4 runs (96 to 102 atoms): 541 to 1,416 s each on 16 vCPUs (AMD EPYC, Intel Xeon).", "r²SCAN+rVV10 elastic constants in VASP, 6 runs (96 to 102 atoms): 849 to 1,415 s each on 16 vCPUs (AMD EPYC).", "HSE06 levels in VASP, 4 runs (96 to 102 atoms): 240 to 498 s each on 16 vCPUs (AMD EPYC).", "r²SCAN optical spectrum in VASP, 4 runs (96 to 102 atoms): 591 to 888 s each on 16 vCPUs (AMD EPYC)."]}